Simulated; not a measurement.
{"formula": "SrPd2Ge", "space_group": "P6_3/mmc", "property": "electric field gradients and quadrupole couplings", "method": {"name": "r²SCAN", "program": "our DFT code", "known_error": "In our tests on 74 crystals, 83 quadrupole couplings of various elements lay typically 10% from the measured ones, and within 25% four times in five, though small ones can be far off."}, "notes": ["The gradients are for atoms at rest. Vzz is the tensor's principal value of largest size. A coupling is the size of eQVzz/h, for the isotope's tabulated quadrupole moment Q (Stone, IAEA, INDC(NDS)-0833, 2021).", "The gradient at Pd is what is left of large parts that cancel. In our repeats of gradients over 0.3 × 10²¹ V/m² that passed our other checks, our DFT code's and VASP's sizes differed by over a quarter at 3 of 36 sites of Pd and 12 of 55 of Pt."], "caution": "Some of these results are doubtful; see the notes after them.", "values": {"sites": {"Sr": {"Vzz_1e21_V_per_m2": -7.3, "asymmetry": 0.0, "isotope": "87Sr", "quadrupole_coupling_size_MHz": 53.9, "highest_NQR_line_MHz": 8.98}, "Pd": {"Vzz_1e21_V_per_m2": 8.76, "asymmetry": 0.0, "isotope": "105Pd", "quadrupole_coupling_size_MHz": 140, "highest_NQR_line_MHz": 42.0}, "Ge": {"Vzz_1e21_V_per_m2": 9.41, "asymmetry": 0.0, "Vzz_axis": "along c", "isotope": "73Ge", "quadrupole_coupling_size_MHz": 44.6, "highest_NQR_line_MHz": 7.43}}}, "structure": {"cell": {"a": 4.369, "c": 10.539}, "sites": [["Sr", "2c", "1/3", "2/3", 0.25], ["Pd", "4f", "1/3", "2/3", 0.5486], ["Ge", "2a", 0, 0, 0]], "relaxed_in": "r²SCAN", "starting_structure": "a calculated one from the Alexandria database"}, "ground_state": {"method": "r²SCAN", "program": "our DFT code", "energy_above_hull_meV_per_atom": 42, "magnetic_order": "none"}, "notes_on_the_results": {"notes": ["By Löwdin's projections, Ge's p orbital along the axis of Vzz holds 0.98 electrons, and the two across it 1.02 each on average. These counts move charge from anions to cations, so they compare only between sites with like neighbours, and to about 0.03 electron. In our tests an imbalance of under 0.2 electron followed the gradient poorly.", "At Sr and Pd, a coarser mesh of k-points may change the gradient by up to a quarter, or by 0.04 × 10²¹ V/m² where it is small.", "The remaining notes are on the crystal's structure and ground state.", "Another structure of this formula, one from Alexandria in space group Pnma, lies 36 meV per atom below the crystal."]}, "run_times": {"this_property": ["Our DFT code, r²SCAN single point with electric field gradients (8 atoms, 2,888 k-points): 15 s on 16 vCPUs (Intel Xeon).", "Our DFT code, r²SCAN single point with electric field gradients (8 atoms, 1,350 k-points): 30 s on 4 vCPUs (Intel Xeon).", "Our DFT code, r²SCAN single point (8 atoms, 605 k-points): 24 s on 4 vCPUs (Intel Xeon).", "Together these used 7.6 vCPU-minutes."]}}